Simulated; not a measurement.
{"material": "amorphous SiO₂/largely crystalline HfO₂ with an oxide layer of 50% In and 50% Sc", "family": "dipole layers between amorphous silica and largely crystalline hafnia", "design": {"dopant": "In", "codopant": "Sc", "share": 50}, "added_cations_1e14_per_cm2": {"In": 3.63, "Sc": 3.63}, "method": "Learned potentials made this structure. NEP89 quenched the two films, and PET-MAD relaxed them, and then, with every mass set to 25 u, melted the middle of the stack at 5000 K, held it at 3200 K for 4.5 ps, cooled it to 1400 K in 9 ps and then to 100 K, and relaxed it. r²SCAN at 500 eV (PAW, Γ point, dipole correction) then relaxed it for up to 12 steps, towards 0.12 eV/Å. Atoms tagged 0 stayed where the potentials put them, and those tagged 2 moved as one body. The undoped stacks' and crystalline oxides' values were calculated beforehand in the DFT code, with the same PAW files. A threshold shift is the vacuum step of a blank, which is the same stack with a layer of HfO₂, less this stack's.", "check_against_measurements": "This method missed its check: for six elements, differences between mean shifts were 0.32 V off, where 0.25 was allowed and predicting no change gives 0.44. That supports a large change's direction, and not its size. The other quantities are unchecked. No measured shift was compared for In. Measured with Sc alone, in other stacks: −0.05 V for a whole film of its oxide, with fixed charge taken out (Adachi et al., ECS Transactions 11(4), 157, 2007).", "limits": "There is no silicon channel, gate metal or fixed charge, and the layer was put at the interface by hand. The potentials have no explicit long-range electrostatics. PET-MAD's energies favour large dipoles more than r²SCAN's do, so it probably exaggerates differences between layers. The slab's free faces can set its gap. The melt's height is fixed by an assumed volume for each oxide, which the added thickness mostly repeats.", "note": "This is one small glass. Its step scatters from glass to glass by 0.6 to 1.2 V, depending on the layer, so only the mean of many is a prediction. A state's shares are as the DFT code divides it among the atoms, and another division would give other shares.", "zero_of_the_shifts": "The blank only adds HfO₂ to HfO₂, which should shift nothing, yet its vacuum step lies 0.26 ± 0.05 V from that of the stack with no layer, for an unknown cause. So the zero of these shifts is unsure by about that much, and those from the blank were mostly more negative than the measured ones. This layer's mean shift is negative from the blank and positive from the stack with no layer, so the calculation doesn't show which way it moves a threshold.", "threshold_shift_of_all_cells_V": {"mean": -0.08, "standard_error": 0.066, "cells": 127, "mean_from_the_stack_with_no_layer": 0.192}, "r2SCAN": {"vacuum_step_hafnia_less_silica_eV": -2.533, "slab_gap_eV": 2.744, "highest_filled_state_shares": {"O": 0.95, "Si": 0.03, "Hf": 0.01, "In": 0.0, "Sc": 0.01}, "lowest_empty_state_shares": {"O": 0.49, "Si": 0.0, "Hf": 0.17, "In": 0.33, "Sc": 0.01}, "threshold_shift_V": 1.145, "largest_force_left_eV_per_angstrom": 0.117, "dopants": {"In": {"effective_coordination_number": 4.97, "oxygen_bond_angstrom": 2.153, "share_of_its_oxygens_on_Si": 0.29, "share_of_its_oxygens_on_Hf": 0.88}, "Sc": {"effective_coordination_number": 4.68, "oxygen_bond_angstrom": 2.059, "share_of_its_oxygens_on_Si": 0.33, "share_of_its_oxygens_on_Hf": 0.72}}, "Si_O_Si_bridges": 43, "oxygens_on_one_Si": 11, "O_O_bonds": 0}, "structure_from_the_learned_potentials": {"cell_angstrom": [10.5, 10.5, 29.0], "elements": "O O O Si O O Si Si O O O O O O Si O O Si Si O O O Si O O Si Si Si Si O O O Si Si O O O O O O O O O Si O Si O O O O O O Si Si Si O Si O Si O Si O O Si O Si Si O O O O O O O Hf O O O Hf O O O Hf O O O O Hf Hf Hf O Hf Hf Hf O Hf Hf O Hf O Hf Hf O O O Hf Hf O O O O O Hf O O O Hf O O O Hf Hf O Hf O Hf Hf O O O O O O O O O Hf O O O O O O O O In Sc O O O In In Sc Sc O O In O O O Sc O O O", "tags": "00101011101100111000011000001111010101111000110011001100011111110000110021212221121112122211212111211121221221111212221222212111111222112222121211111111111111111111", "positions_angstrom": [[1.993, 1.491, 9.055], [4.124, 2.274, 7.658], [1.79, 9.662, 12.462], [9.264, 4.665, 6.134], [6.35, 9.182, 14.618], [5.684, 2.677, 5.627], [4.747, 9.896, 9.713], [2.48, 3.366, 11.496], [8.294, 0.968, 10.553], [8.797, 4.752, 7.688], [8.634, 8.96, 10.236], [0.55, 5.718, 9.727], [2.145, 7.383, 8.118], [10.11, 0.345, 8.81], [6.254, 5.424, 10.519], [0.162, 2.054, 17.072], [3.313, 3.412, 10.042], [0.971, 0.713, 8.047], [4.201, 2.12, 6.052], [4.209, 0.537, 5.69], [8.827, 8.846, 6.143], [3.974, 2.468, 12.202], [8.695, 10.362, 9.42], [0.707, 1.694, 6.765], [6.186, 9.282, 6.123], [2.077, 8.446, 6.885], [9.853, 7.606, 6.453], [4.667, 9.713, 6.511], [5.025, 1.257, 11.888], [2.675, 7.241, 11.77], [7.235, 6.707, 10.265], [6.507, 4.504, 9.203], [0.854, 7.152, 9.083], [7.306, 8.213, 10.786], [7.365, 2.613, 7.757], [6.625, 4.641, 11.846], [4.688, 10.034, 8.099], [3.349, 9.326, 10.291], [9.669, 5.204, 11.952], [0.946, 8.315, 10.24], [4.718, 10.491, 12.827], [10.065, 7.369, 8.079], [2.804, 2.816, 5.479], [7.881, 3.848, 8.675], [4.932, 0.889, 10.313], [8.027, 1.353, 12.117], [1.689, 9.894, 7.49], [1.978, 3.761, 7.756], [0.96, 3.519, 10.873], [4.707, 5.956, 10.586], [3.549, 8.567, 6.21], [7.71, 10.076, 8.147], [1.565, 10.032, 14.017], [10.258, 4.568, 10.595], [2.926, 2.761, 8.625], [8.186, 3.61, 5.46], [1.425, 3.113, 6.371], [5.973, 8.993, 10.279], [7.682, 9.128, 13.665], [6.51, 6.987, 16.522], [3.843, 6.151, 11.941], [8.191, 0.043, 13.095], [6.496, 1.841, 12.219], [2.201, 8.67, 11.204], [9.304, 6.249, 5.717], [7.235, 2.443, 6.135], [7.643, 9.903, 6.536], [7.726, 0.898, 5.844], [9.004, 3.731, 9.878], [3.073, 4.732, 12.357], [0.268, 4.088, 5.8], [0.856, 7.983, 5.902], [8.385, 4.633, 23.487], [9.682, 8.211, 19.8], [1.841, 2.88, 23.111], [5.594, 2.98, 18.772], [8.383, 1.134, 23.483], [0.37, 9.882, 21.726], [9.756, 8.131, 22.012], [4.32, 0.996, 19.937], [8.569, 3.141, 18.436], [0.368, 2.883, 21.724], [7.091, 8.857, 16.594], [1.863, 3.992, 18.549], [6.944, 0.689, 19.485], [3.093, 9.888, 21.528], [3.484, 9.533, 17.992], [1.842, 9.882, 23.113], [1.842, 6.38, 23.107], [7.093, 6.381, 23.115], [1.79, 7.676, 19.261], [3.518, 2.829, 19.282], [4.508, 8.133, 22.009], [2.432, 8.178, 16.732], [3.136, 8.133, 23.479], [5.226, 9.94, 18.953], [10.38, 6.49, 18.822], [5.772, 10.483, 16.923], [7.089, 2.881, 23.112], [2.686, 0.325, 14.914], [5.146, 6.508, 15.038], [3.512, 6.571, 19.411], [0.693, 1.132, 23.539], [6.892, 8.781, 18.69], [3.136, 4.631, 23.477], [9.756, 1.132, 22.012], [7.262, 2.603, 19.684], [5.945, 8.135, 23.54], [5.618, 2.88, 21.721], [3.9, 4.903, 15.193], [3.628, 2.302, 17.326], [9.286, 4.23, 14.928], [8.532, 9.852, 19.358], [3.094, 6.383, 21.523], [4.83, 1.943, 14.903], [5.62, 6.383, 21.725], [4.503, 1.131, 22.012], [0.695, 4.634, 23.537], [1.783, 1.435, 19.148], [8.344, 9.882, 21.528], [7.091, 9.882, 23.111], [9.754, 4.632, 22.012], [8.386, 8.132, 23.485], [0.043, 2.77, 18.887], [0.695, 8.129, 23.538], [7.968, 5.178, 16.141], [3.481, 3.193, 14.131], [1.811, 2.686, 12.966], [8.629, 8.653, 14.939], [1.131, 9.782, 17.363], [1.076, 6.549, 17.008], [8.342, 6.382, 21.529], [0.37, 6.381, 21.718], [5.944, 4.631, 23.536], [1.869, 3.15, 15.438], [4.159, 4.718, 19.92], [4.507, 4.631, 22.007], [5.942, 1.131, 23.538], [3.089, 2.877, 21.524], [3.135, 1.133, 23.487], [10.157, 4.742, 19.809], [8.34, 2.885, 21.527], [4.57, 8.155, 19.914], [5.622, 9.883, 21.719], [4.776, 6.655, 13.134], [0.058, 2.729, 14.172], [5.586, 2.275, 16.775], [6.65, 3.821, 16.436], [8.918, 2.537, 12.773], [0.251, 0.519, 14.335], [2.287, 4.844, 16.672], [10.124, 9.746, 15.907], [8.162, 4.592, 13.022], [1.942, 1.296, 16.833], [8.944, 6.277, 17.565], [7.047, 5.727, 14.435], [1.942, 9.856, 19.525], [1.26, 8.687, 14.937], [3.986, 8.239, 15.441], [7.443, 8.15, 12.419], [4.661, 10.321, 14.755], [9.635, 1.086, 19.881], [8.711, 9.909, 17.339], [3.622, 6.474, 17.43]]}, "structure_after_r2SCAN": {"cell_angstrom": [10.5, 10.5, 29.0], "elements": "O O O Si O O Si Si O O O O O O Si O O Si Si O O O Si O O Si Si Si Si O O O Si Si O O O O O O O O O Si O Si O O O O O O Si Si Si O Si O Si O Si O O Si O Si Si O O O O O O O Hf O O O Hf O O O Hf O O O O Hf Hf Hf O Hf Hf Hf O Hf Hf O Hf O Hf Hf O O O Hf Hf O O O O O Hf O O O Hf O O O Hf Hf O Hf O Hf Hf O O O O O O O O O Hf O O O O O O O O In Sc O O O In In Sc Sc O O In O O O Sc O O O", "tags": "00101011101100111000011000001111010101111000110011001100011111110000110021212221121112122211212111211121221221111212221222212111111222112222121211111111111111111111", "positions_angstrom": [[1.993, 1.491, 9.055], [4.124, 2.274, 7.658], [1.848, 9.654, 12.388], [9.264, 4.665, 6.134], [6.423, 9.054, 14.539], [5.684, 2.677, 5.627], [4.792, 9.86, 9.692], [2.481, 3.34, 11.462], [8.309, 0.905, 10.551], [8.797, 4.752, 7.688], [8.673, 8.903, 10.182], [0.559, 5.716, 9.724], [2.145, 7.383, 8.118], [10.11, 0.345, 8.81], [6.241, 5.39, 10.482], [0.232, 1.973, 16.952], [3.325, 3.403, 10.038], [0.971, 0.713, 8.047], [4.201, 2.12, 6.052], [4.209, 0.537, 5.69], [8.827, 8.846, 6.143], [4.052, 2.431, 12.151], [8.711, 10.325, 9.399], [0.707, 1.694, 6.765], [6.186, 9.282, 6.123], [2.077, 8.446, 6.885], [9.853, 7.606, 6.453], [4.667, 9.713, 6.511], [5.083, 1.207, 11.851], [2.668, 7.199, 11.747], [7.246, 6.647, 10.202], [6.486, 4.472, 9.175], [0.854, 7.152, 9.083], [7.346, 8.151, 10.716], [7.365, 2.613, 7.757], [6.611, 4.594, 11.806], [4.688, 10.034, 8.099], [3.408, 9.269, 10.272], [9.68, 5.185, 11.94], [0.958, 8.316, 10.229], [4.754, 10.412, 12.749], [10.065, 7.369, 8.079], [2.804, 2.816, 5.479], [7.881, 3.848, 8.675], [5.002, 0.852, 10.282], [8.072, 1.269, 12.11], [1.689, 9.894, 7.49], [1.978, 3.761, 7.756], [0.958, 3.512, 10.864], [4.701, 5.932, 10.562], [3.549, 8.567, 6.21], [7.71, 10.076, 8.147], [1.637, 9.99, 13.938], [10.265, 4.564, 10.576], [2.926, 2.761, 8.625], [8.186, 3.61, 5.46], [1.425, 3.113, 6.371], [6.018, 8.951, 10.25], [7.757, 9.01, 13.592], [6.578, 6.879, 16.472], [3.834, 6.108, 11.915], [8.252, -0.047, 13.08], [6.549, 1.76, 12.246], [2.24, 8.634, 11.16], [9.304, 6.249, 5.717], [7.235, 2.443, 6.135], [7.643, 9.903, 6.536], [7.726, 0.898, 5.844], [8.998, 3.727, 9.882], [3.073, 4.687, 12.334], [0.268, 4.088, 5.8], [0.856, 7.983, 5.902], [8.509, 4.533, 23.332], [9.809, 8.13, 19.661], [1.965, 2.78, 22.956], [5.684, 2.864, 18.619], [8.507, 1.034, 23.327], [0.494, 9.781, 21.57], [9.88, 8.03, 21.857], [4.43, 0.904, 19.793], [8.65, 3.042, 18.321], [0.492, 2.782, 21.568], [7.182, 8.734, 16.494], [1.968, 3.902, 18.405], [7.057, 0.6, 19.378], [3.216, 9.788, 21.372], [3.573, 9.452, 17.881], [1.966, 9.781, 22.958], [1.966, 6.28, 22.951], [7.216, 6.28, 22.959], [1.918, 7.58, 19.092], [3.623, 2.737, 19.118], [4.632, 8.033, 21.854], [2.505, 8.107, 16.623], [3.26, 8.033, 23.324], [5.328, 9.848, 18.82], [10.472, 6.403, 18.692], [5.871, 10.383, 16.822], [7.212, 2.78, 22.956], [2.765, 0.253, 14.848], [5.194, 6.405, 14.992], [3.631, 6.468, 19.249], [0.817, 1.032, 23.384], [7.0, 8.689, 18.588], [3.26, 4.53, 23.322], [9.88, 1.031, 21.856], [7.333, 2.52, 19.555], [6.069, 8.035, 23.384], [5.742, 2.78, 21.566], [4.004, 4.764, 15.121], [3.721, 2.185, 17.178], [9.352, 4.184, 14.852], [8.636, 9.761, 19.217], [3.218, 6.282, 21.368], [4.928, 1.826, 14.791], [5.744, 6.283, 21.57], [4.627, 1.03, 21.856], [0.819, 4.534, 23.382], [1.888, 1.357, 19.012], [8.468, 9.781, 21.373], [7.215, 9.781, 22.956], [9.878, 4.531, 21.857], [8.51, 8.031, 23.33], [0.134, 2.676, 18.757], [0.819, 8.028, 23.382], [8.031, 5.105, 16.049], [3.56, 3.075, 14.054], [1.871, 2.568, 12.885], [8.708, 8.513, 14.854], [1.204, 9.704, 17.248], [1.144, 6.47, 16.891], [8.466, 6.281, 21.374], [0.494, 6.28, 21.562], [6.068, 4.531, 23.381], [1.927, 3.064, 15.334], [4.282, 4.622, 19.77], [4.631, 4.531, 21.852], [6.066, 1.03, 23.382], [3.213, 2.777, 21.369], [3.258, 1.033, 23.332], [10.257, 4.644, 19.672], [8.464, 2.785, 21.372], [4.696, 8.035, 19.763], [5.746, 9.782, 21.563], [4.77, 6.594, 13.112], [0.12, 2.685, 14.085], [5.692, 2.155, 16.631], [6.743, 3.717, 16.309], [8.96, 2.461, 12.75], [0.331, 0.47, 14.277], [2.336, 4.765, 16.531], [10.195, 9.649, 15.788], [8.171, 4.515, 12.952], [2.017, 1.218, 16.694], [9.012, 6.205, 17.484], [7.079, 5.659, 14.363], [2.025, 9.775, 19.374], [1.345, 8.624, 14.832], [4.072, 8.176, 15.371], [7.506, 8.051, 12.346], [4.74, 10.206, 14.662], [9.771, 0.973, 19.735], [8.79, 9.823, 17.213], [3.713, 6.378, 17.269]]}, "run_times": ["melt and quench of 2 cells with the learned potential PET-MAD, 64 runs (164 atoms): 2,557 to 7,213 s each on 4 vCPUs (AMD EPYC, Intel Xeon).", "r²SCAN relaxation, 128 runs (164 atoms): 101 to 719 s each on 16 vCPUs (AMD EPYC, Intel Xeon).", "HSE06 single point, 4 runs (164 atoms): 594 to 761 s each on 16 vCPUs (AMD EPYC, Intel Xeon)."]}